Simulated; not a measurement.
{"material": "amorphous B₅₅N₂₃H₂₂ at 2.413 g/cm³", "nominal_atomic_percent": {"B": 55.0, "H": 22.0, "N": 23.0}, "how_its_cells_were_made": "Learned potentials (NEPs) cooled 6 melts of about 118 atoms (starting temperature 3400 to 3900 K) at 7.4 to 130 K/ps, at the stated density. Of several coolings of each, the amorphous one of lowest energy was annealed by the learned potential PET-MAD. The amorphous ones were 6 from NEP89. VASP, in r²SCAN+rVV10 without spin, then relaxed each glass's atoms at 0 K. Springs hindered gas molecules from forming while it was hot. The density is an input. So fast a quench leaves far more dangling bonds than a real film has, and the composition may really crystallise or unmix.", "cell": "Number 1 of 6. One cell's values scatter about the glass's.", "atoms_in_the_cell": {"B": 65, "H": 26, "N": 27}, "structure": {"method": "A learned potential's quench, last relaxed in r²SCAN+rVV10 by our DFT code.", "cubic_cell_side_angstrom": 9.133, "positions_angstrom": {"B": [[3.28, 6.0, 1.18], [4.79, 6.56, 0.62], [4.98, 8.95, 2.49], [5.13, 6.68, 5.19], [7.57, 7.9, 7.19], [2.06, 8.2, 0.89], [5.45, 2.98, 7.05], [6.77, 8.98, 2.81], [6.63, 3.19, 5.85], [4.4, 7.03, 2.29], [7.53, 6.61, 2.19], [5.86, 8.43, 7.33], [3.27, 0.86, 2.7], [1.96, 8.83, 2.62], [1.04, 2.5, 2.45], [5.56, 7.92, 1.26], [5.33, 8.05, 5.82], [0.05, 6.71, 5.64], [1.53, 6.24, 3.64], [7.52, 1.74, 0.94], [2.83, 0.41, 7.6], [1.72, 2.59, 4.99], [4.03, 1.59, 1.25], [5.99, 0.6, 8.48], [3.14, 4.34, 1.4], [4.26, 2.22, 3.03], [0.05, 3.7, 3.41], [2.44, 0.61, 1.18], [7.0, 2.36, 3.48], [1.05, 1.66, 0.95], [1.7, 3.35, 0.85], [3.56, 3.05, 0.28], [3.59, 3.79, 2.96], [4.5, 3.26, 1.64], [7.93, 8.4, 0.5], [3.52, 8.39, 3.29], [1.82, 6.67, 0.66], [7.95, 3.47, 8.23], [7.14, 4.82, 4.02], [5.07, 0.49, 6.12], [8.14, 1.09, 7.72], [8.85, 8.13, 3.74], [4.88, 8.07, 8.82], [5.11, 6.11, 3.49], [8.71, 2.31, 5.74], [1.93, 3.92, 2.51], [4.92, 6.91, 7.13], [3.96, 7.84, 4.78], [4.06, 3.57, 7.94], [2.68, 3.81, 7.16], [7.77, 5.86, 8.93], [2.45, 7.12, 2.41], [4.93, 0.31, 0.62], [2.47, 2.42, 3.48], [7.54, 4.13, 1.53], [6.88, 7.26, 4.75], [2.3, 7.32, 6.67], [3.4, 8.89, 9.03], [5.95, 1.44, 5.02], [3.33, 7.04, 8.89], [2.41, 1.89, 0.05], [3.82, 2.61, 6.59], [0.67, 0.18, 6.5], [7.46, 5.39, 6.5], [9.13, 1.18, 2.53]], "H": [[3.14, 0.93, 5.63], [1.62, 5.42, 6.14], [3.59, 5.28, 4.33], [9.03, 8.6, 0.89], [5.58, 3.73, 1.52], [0.94, 5.92, 0.42], [0.28, 1.39, 0.12], [5.38, 4.0, 7.84], [8.66, 6.88, 2.49], [0.5, 5.27, 2.08], [5.61, 6.02, 7.52], [5.44, 5.62, 0.35], [1.59, 3.76, 7.63], [9.08, 7.29, 8.48], [2.27, 5.77, 4.49], [4.85, 4.23, 4.54], [0.41, 4.31, 5.4], [0.89, 5.9, 7.5], [3.33, 5.59, 7.37], [3.16, 3.99, 5.08], [2.84, 7.46, 5.4], [5.18, 5.63, 5.71], [2.09, 1.59, 7.98], [5.74, 1.95, 7.88], [0.94, 4.03, 0.24], [0.69, 0.85, 4.68]], "N": [[8.44, 9.1, 6.9], [6.75, 6.12, 3.53], [8.39, 2.45, 7.29], [1.15, 6.22, 6.56], [0.35, 3.43, 4.91], [7.47, 8.44, 4.06], [7.34, 2.09, 5.03], [0.56, 9.1, 3.08], [0.89, 4.95, 2.96], [8.06, 7.29, 8.55], [7.81, 4.9, 7.84], [3.43, 6.65, 7.41], [7.55, 1.3, 2.4], [7.61, 5.49, 1.16], [4.34, 4.77, 3.84], [0.47, 7.06, 4.4], [3.68, 1.08, 6.49], [5.52, 2.14, 3.84], [0.8, 1.36, 5.59], [1.8, 8.62, 7.02], [2.77, 3.37, 5.75], [7.01, 7.94, 1.61], [7.76, 6.79, 6.05], [7.44, 0.71, 9.0], [7.65, 3.1, 0.52], [7.6, 3.78, 3.05], [7.05, 4.52, 5.44]]}}, "density": {"method": "It's an input.", "g_per_cm3": 2.41}, "pressure": {"method": "The static pressure at that density, in r²SCAN+rVV10 by our DFT code.", "known_error": "It was within 1.5 GPa of VASP's in 19 films. It depends on the quench, and isn't a prediction of a deposited film's stress.", "gpa": 7.7}, "thermal_conductivity": {"method": "Calculated by the harmonic theory of Allen and Feldman, in r²SCAN+rVV10 without spin, by our plane-wave PAW DFT code. That relaxed the cell's atoms again at its volume, to 0.003 eV/Å, and found its force constants by perturbation theory, at 500 eV and the k-point (¼, ¼, ¼). They were interpolated to 4×4×4 wavevectors, with the long-ranged forces of the Born charges. A mode's diffusivity sums its couplings to the others by the heat flux, and we gave that sum's delta function a Gaussian's standard deviation of 2.3 meV, which is four spacings of the lower half of the modes. The modes have Bose–Einstein statistics, and the structure is frozen at every temperature. Anharmonicity, the long free paths of sound waves, any electrons' heat and a film's interfaces are left out.", "known_error": "It failed its check, and can read far too low. For 17 films of silicon nitride, silicon and carbon at room temperature, it gave a median 0.7 of the measured value, and 0.4 to 1.0 for eight in ten. It told them apart no better than one constant does. Hydrogenated silicon came out at a third of the measured value, and a bulk diamond-like carbon at under a tenth. Three carbon films read 0.8 to 1.5 at room temperature, and 0.4 to 0.9 at 100 K.", "cautions": ["Some of these results are doubtful; see the notes after them."], "at_300_k_w_per_m_k": 1.68, "along_x_y_and_z_at_300_k_w_per_m_k": [1.41, 1.84, 1.78], "by_temperature_w_per_m_k": {"100 K": 0.476, "150 K": 0.84, "200 K": 1.17, "250 K": 1.45, "300 K": 1.68, "400 K": 2.0, "500 K": 2.2, "600 K": 2.34}, "notes_on_the_results": {"cautions": ["In this cell, halving or doubling the Gaussian changes the value at 300 K by 12%.", "In this cell, halving or doubling the Gaussian changes the value at 100 K by 32%."]}}, "dielectric_response": {"method": "Perturbation theory in r²SCAN+rVV10 by our DFT code, on a shifted 2×2×2 mesh, with the ions' part from the harmonic modes at Γ. One soft mode can dominate that part in a cell.", "known_error": "These weren't checked against measurements, and defect levels in a quenched cell's gap can inflate them. In 16 cells the electronic constant was a median 7% above that of a method in VASP, and the static one 11%.", "electronic_dielectric_constant": 6.74, "static_dielectric_constant": 9.7, "mean_born_charges_e": {"B": 0.89, "H": -0.01, "N": -2.13}}, "run_times": ["r²SCAN+rVV10 relaxation, perturbation theory with a field and Allen–Feldman sums in our DFT code (118 atoms): 486 s on 16 vCPUs (AMD EPYC)."]}